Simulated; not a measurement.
{"formula": "Ca2Al2O5", "space_group": "Fmmm", "property": "point defect", "of": {"defect": "Ca on Al's site", "site": ["Al", "8g", 0.3232, 0, 0]}, "method": {"name": "r²SCAN supercell at one k-point, searched from several starting structures in PBEsol, relaxed in VASP, given its energies by single points in our DFT code, corrected for its size, and set against HSE06's band edges", "program": "VASP 6.6.1 for the supercells' structures, with our DFT code for their energies, our DFT code for the band edges and the permittivity, and pydefect 0.10.1 for the correction", "known_error": "This sort of defect wasn't checked systematically, but donors' levels deeper than 0.1 eV were 0.4 eV from measured ones on average, and anion vacancies' 0.6 eV, and localised holes were up to 0.8 eV too deep; formation energies were 0.5 eV off for Schottky and Frenkel pairs, nearly all in halides, and a like calculation of neutral oxygen vacancies was 0.8 eV off. All those tests but the oxygen vacancies' had VASP's energies for the supercells, and not our DFT code's. The cells weren't relaxed again in our DFT code, which would usually change the energies only slightly. A capture's relaxation and emission peak are more sensitive to that."}, "notes": ["Charges from +1 to −1 were calculated, in a supercell of 90 atoms whose images lie 11.0 Å apart. There, at one mean-value k-point, away from Γ, VASP relaxed eleven defect structures with PBEsol, and then, with r²SCAN, the best at each charge that the defect held. A relaxation stops, often at its first step in the second functional, once it is predicted to gain under 4 meV more in the first or 8 meV in the second, and that gain is counted. One that runs out of steps may have up to 50 meV left. The size correction (after Kumagai and Oba) uses a static permittivity of 9.8 to 11.7 by axis. Of two sites it is on the one that is lowest at a charge of −1, by 0.84 eV in PBEsol. Its other charges were started only there, and on another site its levels may differ.", "The remaining notes are on the crystal's structure and ground state.", "The crystal lies 28 meV per atom above another structure of this formula, a measured one (COD 9002389) in space group Ima2.", "The gap in r²SCAN is typically 20 to 30% too narrow, by our tests."], "caution": "Some of these results are doubtful; see the notes after them.", "values": {"host_band_gap_eV": 5.16, "stable_charges": [0, -1], "further_charges_may_be_stable": true, "transition_levels": [{"charges": "0/-1", "above_valence_band_eV": 1.3, "below_conduction_band_eV": 3.85, "kind": "hole localised at the defect"}], "formation_energy_with_fermi_level_at_valence_band_top_eV": {"+1": null, "0": 1.86, "-1": 3.16}, "formation_energy_with_fermi_level_in_mid_gap_eV": 0.58, "growth_for_these_energies": {"favours_the_defect": "most", "chemical_potentials_from_elements_at_0_K_eV": {"Ca": -5.34, "Al": -6.79}, "in_equilibrium_with": ["the phases into which the crystal would decompose, in its place", "O₂ gas at 1000 K and 1 bar", "solid CaO from the Materials Project", "solid Ca₅Al₆O₁₄ from the Materials Project"]}, "opposite_growth": {"chemical_potentials_from_elements_at_0_K_eV": {"Ca": -0.9, "Al": -0.14}, "in_equilibrium_with": ["the phases into which the crystal would decompose, in its place", "solid CaO from the Materials Project", "solid Ca₅Al₆O₁₄ from the Materials Project", "solid Ca₆Al₇O₁₆ from the Materials Project"], "adds_to_formation_energy_eV": 2.22}, "unpaired_electrons": {"0": 1, "-1": 0}, "capture_of_a_carrier": {"charge_before": 0, "captures": "electron", "zero_phonon_line_eV": 3.85, "relaxation_energy_eV": 1.51, "mean_phonon_energy_meV": 66, "huang_rhys_factor": 22.7, "classical_barrier_to_nonradiative_capture_eV": 0.91, "emission_peak_if_radiative_eV": 2.35, "emission_width_at_300_K_eV": 0.8}}, "structure": {"cell": {"a": 7.439, "b": 7.616, "c": 14.447}, "sites": [["Ca", "16m", 0, 0.227, 0.1437], ["Al", "8d", 0.25, 0, 0.25], ["Al", "8g", 0.3232, 0, 0], ["O", "8f", 0.25, 0.25, 0.25], ["O", "8h", 0, 0.3356, 0], ["O", "8i", 0, 0, 0.2619], ["O", "16n", 0.2185, 0, 0.1082]], "relaxed_in": "r²SCAN", "starting_structure": "a calculated one from the Alexandria database"}, "ground_state": {"method": "r²SCAN", "program": "our DFT code", "energy_above_hull_meV_per_atom": 28, "magnetic_order": "none"}, "notes_on_the_results": {"notes": ["Aligned by the mean electrostatic potential, HSE06's valence-band top lies 0.80 eV below r²SCAN's, and its conduction-band bottom 0.19 eV above r²SCAN's, whose gap is 4.16 eV with the supercell's settings. Unless it is said below, a deep level stays put while those edges move, so its depth changes by that edge's shift.", "The formation energies and levels are from single points in our DFT code with r²SCAN, at the same k-point, on the structures that VASP relaxed: the perfect cell's and the defect's at charges of +1, 0 and −1, and also as the trapped hole distorts it. The elements' energies are our DFT code's too, as the chemical potentials are. The structures, the spins, the orbitals that decide which states count and the relaxation that follows a capture are VASP's. So are r²SCAN's own gap and band edges above, and the energy by which the perfect crystal traps a carrier, which therefore compares only roughly with the energies here.", "At the level (0/−1) the hole is localised on a pair of O that were 2.59 Å apart. Its energy is taken from the orbital that it empties, in the distorted cell with that orbital filled, since r²SCAN would spread it out, and moves with the valence-band top from r²SCAN to HSE06. It isn't known whether the defect can turn positive, since no starting structure put a second hole into the first one's distortion.", "At a charge of −1, it has 4 O at 2.07 to 2.27 Å, where Al had 4 O at 1.75 to 1.82 Å, and lies 0.3 Å off the site. At a charge of 0 the defect has the localised hole. It is shared by two O, which close from 2.59 to 2.25 Å and hold 45% and 42% of its orbital.", "At a charge of +1 it or the atoms near it can rearrange, but the best such structure that was found didn't come out stable: it has 3 O at 2.05 to 2.29 Å, where Al had 4 O at 1.75 to 1.82 Å (of which 1 O is now 3.30 Å away), and lies 1.0 Å off the site, and one O atom has moved 2.5 Å off its site, and two O have formed a bond of 1.50 Å.", "These energies put the crystal 26 meV per atom above its competing phases of other formulas, which is within the functional's error, so it is taken as level with them, which narrows the chemical potentials' range or fixes them.", "At a charge of 0 the defect can capture an electron from the conduction-band bottom, which frees 3.85 eV. The atoms then move, by 2.8 amu^½ Å in mass-weighted distance, and give 1.51 eV to phonons, so the emission peaks at 2.35 eV. Of that relaxation, 0.42 eV is the correction for the cell's size, mostly for the ions' polarisation beyond it. The motion and its forces are only those within the cell. By the forces that set off that motion, the phonons' mean energy is 66 meV, and so the Huang–Rhys factor is 23. That makes the band 0.75 eV wide at half its height in the cold, and 0.80 eV at 300 K. The two states' parabolas cross 0.91 eV up, which is the classical barrier to capture without light. Any error in HSE06's gap passes into these energies. Stiff modes rule the phonons' mean energy, so the Huang–Rhys factor is a lower bound. In our tests in GaN, this method's emission peaks were 0.15 to 0.9 eV too low.", "By this method a hole also traps itself in the perfect crystal, by 0.36 eV, so no more than the rest of its depth binds it to the defect.", "O₂ is taken as no richer than at 1000 K and 1 bar, and all else is at 0 K. With the Fermi level less than 1.99 eV below the conduction-band bottom its energy is below zero, so it would form until it had pushed the Fermi level back. The supercell's shape and volume were held, and the strain around this Ca reaches its images, so the formation energies may be too high or too low.", "Only the nearest neighbours are listed, so longer bonds may be left out. HSE06 often makes so wide a gap too narrow, by a few tenths of an eV or, in the widest, by over 2 eV, so levels may lie further from one edge or both than is given, and one just inside the true gap may be missed. The edges' error also passes into the formation energies of charged states, and of those with a shallow or localised carrier.", "With two or more holes, this defect may have a lower structure than the search found, since two O atoms can then bond, and not every pair was tried. So the values that this is likeliest to change aren't given, and the others are for the structures that were found."]}, "run_times": {"this_property": ["Our DFT code, r²SCAN single point (18 atoms, 45 k-points): 8 s on 4 vCPUs (AMD EPYC).", "Our DFT code, HSE06 single point (18 atoms, 32 k-points): 25 s on 16 vCPUs (AMD EPYC).", "Our DFT code, r²SCAN single point with band energies (18 atoms, 96 k-points, bands at 4 k-points): 15 s on 4 vCPUs (AMD EPYC).", "Our DFT code, r²SCAN DFPT Γ-point phonons, permittivity and Born charges with their ground state (18 atoms, 45 k-points, further k-points of its own for the field's response): 24 s on 16 vCPUs (AMD EPYC).", "pydefect, finite-size charge corrections, 18 runs: 2 to 3 s each on 4 vCPUs, summing to 42 s.", "Our DFT code, r²SCAN single point, 5 runs (90 atoms, 1 k-point): from 29 s to 64 s (both of those: charged cell) on 4 vCPUs (Intel Xeon), summing to 3.8 min.", "Our DFT code, r²SCAN single point with band energies (18 atoms, 96 k-points, bands at 15 k-points): 34 s on 4 vCPUs (Intel Xeon).", "Its runs, timed or not, include those on the perfect crystal, and any on an element, but not those behind its hull of competing phases."]}}